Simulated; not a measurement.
{"formula": "Ca2NiAsN", "space_group": "P4/mmm", "property": "plasma frequency and Fermi velocity", "method": {"name": "r²SCAN", "program": "The DFT code and BoltzTraP2 26.3.1", "known_error": "In our tests on 28 metals, its plasma frequencies missed the measured ones by 13% in the median and were mostly too high, most of all in the magnets Fe and FeSn, at 1.7 and 2.6 times the measured."}, "notes": ["BoltzTraP2 interpolated the bands from 210 irreducible k-points. The sums over the Fermi surface are at 300 K, without spin–orbit coupling. The plasma frequency is Drude's, unscreened. All electrons are taken to have one mean free path λ, which isn't calculated. Correlations that make electrons heavier are left out.", "These are the figures of the magnetic order that is given, and can change much with that order."], "caution": "Some of these results are doubtful; see the notes after them.", "structure": {"cell": {"a": 5.108, "c": 3.487}, "sites": [["Ca", "2e", 0, 0.5, 0.5], ["Ni", "1a", 0, 0, 0], ["As", "1c", 0.5, 0.5, 0], ["N", "1b", 0, 0, 0.5]], "relaxed_in": "r²SCAN", "starting_structure": "a calculated one from the Alexandria database"}, "values": {"plasma_frequency_eV": 4.64, "rms_fermi_velocity_1e5_m_per_s": 6.15, "resistivity_times_mean_free_path_1e-16_ohm_m2": 14.8, "lowest_plasma_frequency_eV": 1.78, "highest_plasma_frequency_eV": 7.64, "resistivity_times_mean_free_path_along_best_axis_1e-16_ohm_m2": 5.56, "resistivity_times_mean_free_path_along_worst_axis_1e-16_ohm_m2": 87.2, "spin_polarisation_of_current_percent": -2}, "ground_state": {"method": "r²SCAN", "program": "dft", "energy_above_hull_meV_per_atom": 73, "magnetic_order": "ferromagnetic", "kind_of_order_is_decided_in_this_method": false}, "notes_on_the_results": {"notes": ["The plasma frequency is 1.78 eV in the ab plane and 7.64 along c, with a root mean square of 4.64.", "The resistivity times λ is 87.2 × 10⁻¹⁶ Ω m² in the ab plane and 5.56 along c, with a harmonic mean of 14.8.", "The mean plasma frequency is 3.25 eV for the majority spin and 3.31 eV for the minority spin, which add in squares. In these sums the two spins have 0.20 and 0.20 states per eV and atom, with root-mean-square velocities of 6.04 and 6.26 × 10⁵ m/s. With one relaxation time, the current's spin polarisation is 2%, in favour of the minority spin.", "Its free electrons move almost only along one direction. Such a metal often opens a gap by a Peierls distortion, which needs a larger cell or less symmetry than the relaxation allows.", "The remaining notes are on the crystal's structure and ground state.", "DFT often gives a metal weak moments that the real one lacks, so this one's may not be real."]}, "run_times": {"this_property": ["r²SCAN single point with band energies (5 atoms, 980 k-points, bands at 90 k-points, spin-polarised): 18 s on 4 vCPUs (AMD EPYC).", "r²SCAN single point with band energies, 2 runs (5 atoms, 980 k-points, spin-polarised): 10 s (bands at 320 k-points) and 11 s (bands at 210 k-points) on 16 vCPUs.", "BoltzTraP2, band interpolation and Boltzmann transport, 2 runs (5 atoms, 6 bands): 8 s (90 irreducible k-points) and 8 s (210 irreducible k-points) on 4 vCPUs (Intel Xeon).", "Together these used 7.9 vCPU-minutes."]}}